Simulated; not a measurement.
{"formula": "Y3Pt2Ga9", "space_group": "Immm", "property": "surface energy and work function", "of": {"face": "(0 1 1)", "terminations": ["Ga, with Ga at 0.71 Å and Y at 1.37 Å beneath it as cut", "Ga, with Y at 0.66 Å beneath it as cut"]}, "method": {"name": "r²SCAN on a slab", "program": "dft", "known_error": "In our r²SCAN tests, work functions were 0.2 eV too low on average and up to 0.7 (37 faces of 16 crystals), and five elements' mean surface energies within 21% of measurement; compounds' are untested."}, "notes": ["The surface stress is rough: in our test on one face of a metal, it went from 0.8 to 1.9 N/m with the mesh and the thickness.", "The cut breaks 18.1 Y–Ga (3.01 to 3.09 Å), 12.1 Ga–Ga (2.65 to 2.71 Å), 6.0 Pt–Ga (3.10 Å) and 6.0 Y–Pt (3.15 Å) bonds per nm², for the two new faces together.", "The slab's two sides differ, so its energy and stress are their means, and any pair of numbers is in the order of the terminations.", "The slab is bare and stoichiometric. A learned potential (PET-OMat) chose its cut and starting positions, from which r²SCAN relaxed it, with its middle held. A reconstruction may have been missed, and no other thickness was tried.", "The values leave out spin–orbit coupling."], "structure": {"cell": {"a": 4.184, "b": 9.99, "c": 12.248}, "sites": [["Y", "2a", 0, 0, 0], ["Y", "4i", 0, 0, 0.3233], ["Pt", "4h", 0, 0.2287, 0.5], ["Ga", "2d", 0.5, 0, 0.5], ["Ga", "8l", 0, 0.2794, 0.1292], ["Ga", "8l", 0, 0.3748, 0.3312]], "relaxed_in": "r²SCAN", "starting_structure": "a calculated one from the Materials Project", "slab": {"atoms": 28, "thickness_A": 15.5, "surface_cell": {"a": 4.18, "b": 8.17, "gamma": 75.2}}}, "values": {"mean_surface_energy_J_per_m2": 1.15, "work_function_eV": [4.34, 3.76], "mean_tensile_surface_stress_averaged_over_directions_N_per_m": 1.4, "outer_atoms_move_out_from_slab_middle_A": [{"Ga": -0.23}, {"Ga": -0.23}]}, "ground_state": {"method": "r²SCAN", "program": "dft", "energy_above_hull_meV_per_atom": 11, "magnetic_order": "none"}, "notes_on_the_results": {"notes": ["Another cut of this face gives 1.11 J/m²."]}, "run_times": {"this_property": ["The learned potential PET-OMat, first guess at the structure, which DFT may not use (14 atoms): 9 s on 4 vCPUs (Intel Xeon).", "The learned potential PET-OMat, screening and relaxations of candidate slabs, 3 runs (at most 112 atoms): from 38 s (1 face) to 12 min (14 faces) on 16 vCPUs (AMD EPYC), summing to 15 min.", "r²SCAN relaxation in a fixed cell, 3 runs (cell with vacuum): from 35 s (70 atoms, 12 k-points, 6 steps) to 2.6 min (70 atoms, 15 k-points, 7 steps) on 16 vCPUs, summing to 4.5 min.", "r²SCAN relaxation in a fixed cell (28 atoms, 45 k-points, cell with vacuum, 5 steps): 4.0 min on 4 vCPUs (Intel Xeon 6975P-C).", "r²SCAN single point, 4 runs: from 37 s (70 atoms, 30 k-points, cell with vacuum) to 2.3 min (14 atoms, 930 k-points) on 16 vCPUs, summing to 6.2 min.", "r²SCAN single point, 3 runs: from 3.7 min (14 atoms, 819 k-points) to 7.0 min (28 atoms, 91 k-points, cell with vacuum) on 4 vCPUs (Intel Xeon), summing to 15 min.", "r²SCAN single point (56 atoms, 49 k-points, cell with vacuum): 6 s on one H100 GPU.", "Together these used 8.0 vCPU-hours and 6 s of an H100.", "These runs were for 4 cuts of its faces together."]}}